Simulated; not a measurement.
{"formula": "BaF2", "space_group": "Fm-3m", "property": "the optical frequencies, with the atoms that move in each", "method": {"name": "lattice dynamics at Γ, starting from the crystal as relaxed in HSEsol", "program": "our DFT code", "run_in": "HSEsol", "as_run": ["Our DFT code calculated the vibrations at Γ by perturbation theory in HSEsol, for the relaxed crystal."], "in_general": "The harmonic frequencies at the zone centre of the primitive cell are calculated in the ground state's own method and magnetic order, for a metal or an insulator. They leave out the longitudinal shift, anharmonicity and the rest of the zone, so they can't show that a crystal is stable. Against 15 or more crystals' measurements, r²SCAN's and HSE06's highest frequency was typically 2 or 3% off, more if soft. Our DFT code gives the force constants, or VASP the forces on displaced atoms, from which our own scripts take them. The scripts impose the crystal's symmetry and the acoustic sum rule, and find the modes."}, "notes": ["Our DFT code calculated the vibrations at Γ by perturbation theory in HSEsol, for the relaxed crystal."], "structure": {"cell": {"a": 6.127}, "sites": [["Ba", "4a", 0, 0, 0], ["F", "8c", 0.25, 0.25, 0.25]], "relaxed_in": "HSEsol", "starting_structure": "a measured one from the Crystallography Open Database"}, "values": {"lowest_optical_vibration_at_Γ_in_cm⁻¹": 186, "highest_vibration_at_Γ_without_the_longitudinal_shift_in_cm⁻¹": 246}, "notes_on_the_results": {"notes": ["Optical vibrations at Γ in cm⁻¹, each with the element that has the largest share of its kinetic energy: 186 (×3, 78% F), 246 (×3, 100% F). In a polar crystal these are the transverse frequencies.", "Each element's frequency in cm⁻¹, if one of its atoms moved in every primitive cell, all in step, with the other atoms held, as a root mean square over sites and directions: Ba 87 and F 210. The root mean square of all the frequencies at Γ, with the three acoustic ones as zero, is 178 cm⁻¹."]}, "run_times": {"this_calculation": ["Our DFT code, HSEsol DFPT Γ-point phonons with their ground state (3 atoms, 6×6×6 k-mesh): 41 s on 16 vCPUs (Intel Xeon)."]}}